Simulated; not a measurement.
{"formula": "C10H10Cl4MnN2", "space_group": "C2/c", "property": "band gap and magnetic moments under pressure", "method": {"name": "r²SCAN+rVV10, from cells of slightly less and more volume with the shape and atoms relaxed, at 0 K", "program": "dft", "known_error": "In our tests of r²SCAN on nine mostly stiff crystals without moments, the gap's dE/d ln V was on average 1.0 eV from the measured one and its dE/dP 7 meV per GPa, though a soft crystal's error per GPa can be many times that, and those tests say nothing of a magnet's slopes."}, "notes": ["Its molecules, chains or layers are only weakly bound to one another, so the modulus, and any slope per GPa, is rough.", "The remaining notes are on the crystal's structure and ground state.", "Without a U, the gap in r²SCAN+rVV10 of a compound with moments on an open d shell can be several times too narrow.", "r²SCAN+rVV10 can choose the wrong magnetic order, or give one to a crystal that really has none."], "caution": "Some of these results are doubtful; see the notes after them.", "structure": {"cell": {"a": 15.368, "b": 12.605, "c": 6.797, "beta": 114.12}, "sites": [["N", "8f", 0.2316, 0.0842, 0.1419], ["H", "8f", 0.0501, 0.2485, 0.9069], ["H", "8f", 0.0754, 0.0899, 0.3258], ["H", "8f", 0.2165, 0.2437, 0.1862], ["H", "8f", 0.1994, 0.4132, 0.7415], ["H", "8f", 0.2422, 0.0769, 0.6005], ["Mn", "4e", 0, 0.419, 0.25], ["C", "8f", 0.0487, 0.0801, 0.835], ["C", "8f", 0.0891, 0.1747, 0.9395], ["C", "8f", 0.1028, 0.0132, 0.3958], ["C", "8f", 0.1812, 0.1744, 0.0949], ["C", "8f", 0.1952, 0.0088, 0.5488], ["Cl", "8f", 0.0998, 0.4394, 0.0233], ["Cl", "8f", 0.1115, 0.2831, 0.4825]], "relaxed_in": "r²SCAN+rVV10", "starting_structure": "a measured one from the Crystallography Open Database"}, "values": {"gap_slope_with_pressure_meV_per_GPa": -9.5, "gap_slope_with_log_volume_eV": 0.24, "least_direct_gap_slope_with_log_volume_eV": 0.17, "log_moment_slope_with_log_volume": 0.03, "hydrostatic_bulk_modulus_GPa": 24.9}, "ground_state": {"method": "r²SCAN+rVV10", "program": "dft", "energy_above_hull_meV_per_atom": 181, "band_gap_eV": 0.71, "magnetic_order": "antiferromagnetic", "kind_of_order_is_decided_in_this_method": false}, "notes_on_the_results": {"notes": ["With 2% less and more volume (steps of 0.02 in ln V), and the shape and atoms relaxed, in the same magnetic order, the pressure changes by +0.53 and −0.46 GPa, which is a bulk modulus of 24.9 GPa. Each 1% of volume changes a by 0.40%, b by 0.26% and c by 0.54%, and the angles too.", "The r²SCAN+rVV10 gap changes by −6 meV when squeezed and by +3 meV when stretched, so dE/d ln V is 0.24 eV and dE/dP is −9.5 meV per GPa. The two sides differ, so that slope is rough.", "The least direct gap changes by −5 meV when squeezed and by +2 meV when stretched, so its dE/d ln V is 0.17 eV and its dE/dP is −6.9 meV per GPa. The two sides differ, so that slope is rough.", "The integral of the spin density's size, which is 0.18 μB per atom, changes by −0.07% when squeezed and by +0.07% when stretched, so d ln m/d ln V is 0.03.", "A slope of under 1 eV in the volume is within the method's error, so even its sign is unsure.", "The remaining notes are on the crystal's structure and ground state.", "The magnetic order is undecided, since the lowest states are too close to rank with confidence.", "The gap depends on the order: in r²SCAN+rVV10 and on the same k-points, another state, with a net moment of 5.0 μB per formula unit, has a gap that is 0.06 eV narrower."]}, "run_times": {"this_property": ["r²SCAN+rVV10 relaxation in a fixed cell, 9 runs (54 atoms, 75 k-points, spin-polarised): from 80 s (2 steps) to 3.0 min (6 steps) on 16 vCPUs (AMD EPYC), summing to 20 min.", "r²SCAN+rVV10 single point with band energies, 3 runs (54 atoms, 75 k-points, bands at 44 k-points, spin-polarised): 73 to 76 s each on 16 vCPUs (AMD EPYC), summing to 3.8 min.", "Together these used 6.4 vCPU-hours."]}}